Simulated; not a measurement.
{"formula": "Lu2Cu(SO4)2(TeO3)2", "space_group": "P-1", "property": "relaxed structure and formation energy", "method": {"name": "r²SCAN", "program": "dft", "known_error": "On oxides and halides in our tests, it missed measured formation enthalpies by 0.07 eV per atom and volumes by 1% on average. Its competing phases and elements may have used one too. Put on one zero, their energies agreed within 0.13 meV per atom in nine of ten, but about one magnetic run in fifty ended in another state."}, "notes": ["A learned potential took the relaxation's first steps, and DFT finished it. No distortion of lower symmetry was looked for, except any that an order of spins or orbitals brings, so the crystal may be unstable against one.", "The values with spin–orbit coupling rest on a further run, with no atom moved and the spins started along c. All the others leave it out.", "The hull is built from a list of measured and predicted phases of these elements, in the same method. Most of those were relaxed by a learned potential and then loosely by DFT, which in a few left the potential's cell as it was.", "In our tests the cohesive energies of 22 transition metals missed by 0.4 eV per atom on average, and a compound carries its elements' errors in proportion.", "A label such as O1 counts that element's sites, in the structure's order.", "Our list of phases has no other structure of this formula, so none was compared.", "r²SCAN binds monovalent Cu in oxides too weakly against divalent Cu and the metal, by about 0.1 eV for each Cu atom in our test against measurement. So it makes Cu₂O unstable against CuO and Cu, though the real one is stable.", "Its gap is called direct or indirect in the zone of the magnetic cell, which is twice as large as the crystal's primitive cell and folds its bands.", "r²SCAN can choose the wrong magnetic order, or give one to a crystal that really has none."], "caution": "Some of these results are doubtful; see the notes after them.", "structure": {"cell": {"a": 5.331, "b": 8.102, "c": 8.128, "alpha": 114.96, "beta": 105.7, "gamma": 96.92}, "sites": [["Lu", "2i", 0.3269, 0.2666, 0.4659], ["Cu", "1a", 0, 0, 0], ["Te", "2i", 0.3738, 0.7365, 0.859], ["S", "2i", 0.0924, 0.7719, 0.2717], ["O", "2i", 0.0348, 0.2549, 0.9246], ["O", "2i", 0.0584, 0.8061, 0.773], ["O", "2i", 0.1079, 0.321, 0.6759], ["O", "2i", 0.1992, 0.9745, 0.416], ["O", "2i", 0.3213, 0.6844, 0.2818], ["O", "2i", 0.3724, 0.5773, 0.6103], ["O", "2i", 0.3851, 0.0742, 0.1499]], "relaxed_in": "r²SCAN", "before_relaxation": {"source": "a measured one from the Crystallography Open Database", "space_group": "P-1", "cell": {"a": 5.327, "b": 8.062, "c": 8.124, "alpha": 114.43, "beta": 106.47, "gamma": 96.49}, "sites": [["Lu", "2i", 0.3309, 0.2659, 0.4686], ["Cu", "1a", 0, 0, 0], ["Te", "2i", 0.3742, 0.7356, 0.8558], ["S", "2i", 0.0857, 0.7714, 0.2692], ["O", "2i", 0.0428, 0.2484, 0.9242], ["O", "2i", 0.0561, 0.8051, 0.7708], ["O", "2i", 0.1166, 0.3208, 0.6807], ["O", "2i", 0.2003, 0.9709, 0.4169], ["O", "2i", 0.3107, 0.6784, 0.2753], ["O", "2i", 0.3711, 0.5766, 0.6091], ["O", "2i", 0.3886, 0.0746, 0.1523]]}}, "values": {"formation_energy_eV_per_atom": -1.961, "energy_above_hull_meV_per_atom": 0, "cohesive_energy_eV_per_atom": 4.95, "band_gap_eV": 1.71, "gap_is_direct": true, "least_direct_gap_eV": 1.71, "density_g_per_cm3": 5.38, "volume_Å3_per_atom": 14.05, "magnetic_order": "antiferromagnetic", "kind_of_order_is_decided_in_this_method": true, "net_moment_μB_per_formula_unit": 0.0, "formation_energy_with_spin_orbit_eV_per_atom": -1.954, "band_gap_with_spin_orbit_eV": 1.7, "dimensions_of_bonding": 3, "is_polar": false, "nearest_neighbours_Å": {"S–O": 1.46, "Te–O": 1.88, "Cu–O": 1.95, "Lu–O": 2.21}, "neighbours": {"Lu": "7 O at 2.21 to 2.51 Å", "Cu": "6 O (2 at 1.95, 2 at 1.99 and 2 at 2.39 Å) [CuO₆ octahedron, uneven bonds, angles 81 to 99°]", "Te": "3 O (1 at 1.88, 1 at 1.89 and 1 at 1.92 Å) [TeO₃ trigonal pyramid]", "S": "4 O (1 at 1.46, 2 at 1.48 and 1 at 1.49 Å)", "O1": "1 S at 1.46 Å and 1 Cu at 2.39 Å (S–O–Cu 123°)", "O2": "1 Te at 1.89 Å, 1 Cu at 1.99 Å and 1 Lu at 2.22 Å", "O3, O4 and O5": "1 S at 1.48 to 1.49 Å and 1 Lu at 2.21 to 2.24 Å", "O6": "1 Te at 1.88 Å and 2 Lu at 2.23 and 2.29 Å", "O7": "1 Te at 1.92 Å, 1 Cu at 1.95 Å (Te–O–Cu 120°) and 1 Lu at 2.51 Å"}, "shortest_distances_of_other_pairs_Å": {"Lu–Cu": 3.27, "Lu–Lu": 3.74}, "lowest_mixture_of_other_formulas": [{"formula": "Lu4(Te4O10)(SO4)4", "space_group": "P-1", "share_of_atoms": 0.905, "formation_energy_eV_per_atom": -2.079}, {"formula": "CuO", "space_group": "C2/c", "share_of_atoms": 0.095, "formation_energy_eV_per_atom": -0.771, "structure_is_from": "the Materials Project"}], "energy_above_that_mixture_meV_per_atom": -7}, "measured": ["Measured at 298 K: a = 5.327 Å, b = 8.062 Å, c = 8.124 Å, α = 114.43°, β = 106.47° and γ = 96.49° (Lin et al., Chemistry of Materials, 2014; COD 4001919). The relaxed volume is 0.4% larger. In the measured cell, the relaxed fractional coordinates put every atom within 0.08 Å of its measured place.", "Measured: volume 13.99 Å³/atom (298 K, diffraction)."], "notes_on_the_results": {"notes": ["Through its 7 O, Lu shares edges with 1 Lu, 1 Cu and 1 Te, and corners with 2 Te and 3 S. Through its 6 O, Cu shares edges with 2 Lu, and corners with 4 Te and 2 S. Through its 3 O, Te shares an edge with 1 Lu, and corners with 2 Lu and 2 Cu. Through its 4 O, S shares corners with 3 Lu and 1 Cu.", "The formation energy is relative to hcp Lu (ferromagnetic in r²SCAN, unlike the real metal; the moments lower that metal by about 25 meV per Lu atom), fcc Cu, trigonal Te, orthorhombic S₈ and O₂ molecules.", "The relaxed crystal is itself among the listed phases, one from the Materials Project, and the Materials Project or the COD lists a sample in its space group.", "Without a U, the gap in r²SCAN of a compound with moments on an open d shell can be several times too narrow."]}, "run_times": {"relaxation_and_ground_state": ["The learned potential PET-MAD, first guess at the structure, which DFT may not use (21 atoms): 11 s on 4 vCPUs (Intel Xeon).", "r²SCAN single point, 17 runs (spin-polarised): from 9 s (21 atoms, 48 k-points, light settings) to 45 s (42 atoms, 80 k-points) on 16 vCPUs (AMD EPYC), summing to 4.8 min.", "r²SCAN single point (21 atoms, 45 k-points, light settings): 15 s on 4 vCPUs (AMD EPYC).", "r²SCAN relaxation (21 atoms, 45 k-points, spin-polarised, 9 steps): 33 s on 16 vCPUs (AMD EPYC).", "r²SCAN single point with band energies, 3 runs (42 atoms, spin-polarised): from 24 s (12 k-points, bands at 13 k-points) to 1.9 min (80 k-points, bands at 96 k-points) on 16 vCPUs (AMD EPYC), summing to 3.6 min.", "r²SCAN+SOC single point with band energies (42 atoms, 12 k-points, bands at 13 k-points): 7.1 min on 16 vCPUs (AMD EPYC).", "Together these used 4.3 vCPU-hours."]}}